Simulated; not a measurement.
{"formula": "Mo2NiRh", "space_group": "Pmmn", "property": "Bader charges", "method": {"name": "r²SCAN, with Bader's analysis of the density", "program": "our DFT code", "known_error": "In our tests on over 100 crystals, our DFT code's and VASP's mean charges of an element differed by 0.01 e in the median, and by about 0.3 e at most, in perchlorates, where our DFT code's match a calculation with all the electrons."}, "notes": ["A Bader charge is not an oxidation state: in a salt it's usually smaller, and in an alloy it also counts how the atoms share the space.", "Our own script averages the atoms' charges, and gives any maximum of the density on a bond between two like atoms of a non-metal or metalloid to those atoms.", "Electrons between the atoms, as in an electride, count as an atom's unless the density has a maximum there."], "structure": {"origin_choice": 2, "cell": {"a": 4.347, "b": 5.302, "c": 4.756}, "sites": [["Mo", "4e", 0.25, 0.0043, 0.1714], ["Ni", "2a", 0.25, 0.25, 0.6682], ["Rh", "2b", 0.25, 0.75, 0.657]], "relaxed_in": "r²SCAN", "starting_structure": "a calculated one from the Alexandria database"}, "values": {"mean_charges_e": {"Mo": 0.57, "Ni": -0.37, "Rh": -0.77}, "mean_basin_volumes_Å3": {"Mo": 13.6, "Ni": 11.8, "Rh": 15.7}}, "ground_state": {"method": "r²SCAN", "program": "our DFT code", "energy_above_hull_meV_per_atom": 24, "magnetic_order": "none"}, "run_times": {"this_property": ["Our DFT code, r²SCAN single point with Bader charges (8 atoms, 784 k-points): 62 s on 4 vCPUs (Intel Xeon)."]}}